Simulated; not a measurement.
{"formula": "MnGeTeO6", "space_group": "P-31c", "property": "altermagnetism and spin splitting", "method": {"name": "r²SCAN+U (U = 1.7 eV on Mn)", "program": "dft", "known_error": "Its classing of a given order agreed with a second analysis for all 137 antiferromagnets in our tests, and r²SCAN overstated the largest splitting by 40% in the one metal that we set against photoemission (Yang et al., arXiv:2405.12575)."}, "notes": ["These values belong to the calculated collinear order, which may well not be the real one, and another order would have others.", "In the calculated order, spins are opposed in all of the Mn–Mn pairs at 4.69 Å and in none at 5.01 Å. The real crystal's pattern can be another.", "The remaining notes are on the crystal's structure and ground state.", "In our tests on oxides of divalent Mn or Ni, the gap in r²SCAN with a U was mostly too narrow, by up to 1.8 eV.", "r²SCAN+U can choose the wrong magnetic order, or give one to a crystal that really has none."], "caution": "The crystal's structure or ground state is in some doubt; see the notes after the results.", "structure": {"cell": {"a": 5.012, "c": 9.389}, "sites": [["Mn", "2b", 0, 0, 0], ["Ge", "2c", "1/3", "2/3", 0.25], ["Te", "2d", "2/3", "1/3", 0.25], ["O", "12i", 0.0046, 0.3655, 0.1383]], "relaxed_in": "r²SCAN+U (U = 1.7 eV on Mn)", "starting_structure": "a calculated one from the Alexandria database"}, "values": {"is_altermagnet": true, "largest_spin_moment_within_a_sphere_μB": 4.35, "wave_type": "g", "mean_splitting_in_the_top_1_eV_of_filled_states_eV": 0.004, "mean_splitting_in_the_bottom_1_eV_of_empty_states_eV": 0.004, "largest_splitting_in_those_filled_states_eV": 0.026, "is_clearly_below_other_sorts_of_order": null, "best_other_order_less_best_altermagnet_meV_per_magnetic_atom": 0.7}, "ground_state": {"method": "r²SCAN+U", "program": "dft", "energy_above_hull_meV_per_atom": 0, "magnetic_order": "antiferromagnetic"}, "notes_on_the_results": {"notes": ["It is an altermagnet, of g-wave type. No translation or inversion takes one spin's atoms to the other's, but a twofold rotation does. So the two spins' bands are split, with a sign that changes across four surfaces through Γ. Of the orders that were searched, the best that isn't an altermagnet lies 0.7 meV per Mn higher. That compares the best order of each sort on the structure and k-points of the search's rougher runs, and so leaves out what each gains by relaxing. An order that alternates from cell to cell is no altermagnet. For each of the 3 distinct ways to double the cell, the one that is most like this order was also run, with no atom moved from this order's own relaxed structure. The lowest of those, which alternates across the (101) planes, lies 1.1 meV per Mn higher. The energy that is given for the best other order counts the lowest of the doubled cells too.", "The splittings leave out spin–orbit coupling, and are between each band and the same band of the other spin at its k-point. A mean splitting is over a mesh of 1,009 k-points that is skewed to keep off the planes where symmetry allows no splitting. The largest splitting found in the top 1 eV of the filled states is 0.026 eV, between −0.12 and −0.09 eV from the valence top, at a point near k = (0.44, −0.03, 0.24). Bands are paired in order of energy, which understates a splitting where they cross. Here k is in the reciprocal axes of the conventional cell.", "The remaining notes are on the crystal's structure and ground state.", "In rougher runs, whose k-points may differ, another magnetic order lies only 1.4 meV per Mn above the one that is given, and has a gap in r²SCAN+U that is about 0.4 eV narrower."]}, "run_times": {"this_property": ["r²SCAN+U single point with band energies (18 atoms, 256 k-points, bands at 504 k-points, spin-polarised): 46 s on 16 vCPUs (AMD EPYC).", "r²SCAN+U single point, 4 runs (spin-polarised): from 9 s (18 atoms, 144 k-points) to 31 s (36 atoms, 72 k-points) on 16 vCPUs (AMD EPYC), summing to 77 s.", "Together these used 33 vCPU-minutes."]}}